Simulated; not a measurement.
{"film": "amorphous In–Ga oxide (In:Ga = 3:1)", "atoms_in_a_cell": {"In": 54, "Ga": 18, "O": 108}, "method": "Plane-wave PAW calculations in our DFT code, on periodic amorphous cells of about 72 metal atoms, which a learned potential quenched and r²SCAN relaxed. The other methods are single points there, and the nuclei are at rest. DD-PBE0 has 1/ε∞ of exact exchange, and HISS is a double range-separated hybrid. DD-RSH-CAM has Thomas and Fermi's range here, counting the d shells, which isn't fitted to ε(q) as the published method's is. In the gaps that share is 0.255 and that range 1.28 Å⁻¹, while for ε∞ DD-PBE0's share is 1.11 over r²SCAN's ε∞ of the cell. The structures are from the one k-point (¼, ¼, ¼), and the levels and masses from a 2×2×2 mesh that includes Γ. Permittivities are by perturbation theory, with the field on a shifted 2×2×2 mesh. The middle of the smooth cutoff is at 540 eV, or 510 in the hybrids and 570 in TASK, and the ageing's trials were at 330.", "film's_making": "The film is modelled by 8 cubic, periodic and stoichiometric cells of 180 atoms, with no surface and no hydrogen of their own. A learned potential cooled each from a melt, at 10 K/ps from 1,900 to 700 K, at no pressure. r²SCAN relaxed the cells to zero pressure, though a cube keeps a shear stress of about 1 GPa, and aged them: it put a vacancy (neutral, and +2) or a proton at each O, or a hydride beside each metal atom, relaxed, undid that and relaxed again, and kept any form that was over 0.04 eV lower with no O–O or metal–metal bond. A wider search can still find lower ones. A sputtered or ALD film isn't made so, and its structure may differ.", "definitions": "The gap is from the highest filled level to the lowest empty one. The former is a localised tail state, so it isn't a Tauc gap. An edge's zero is the electrostatic potential within 0.5 Å of the O nuclei, less the free atom's, as a mean. It depends on the PAW datasets, so only changes between films in one method mean anything. Those aren't band offsets, since the zero moves with O's neighbours, as a core level does. The mass is the mean of three at the conduction band's minimum, with no carriers. The ions' part is harmonic and at fixed strain, and one soft mode can raise it greatly, so a film's is its cells' median. A metal atom is bonded to each O within 2.65 Å for In, 2.4 for Ga and 2.5 for Zn. The number of atoms that a state is spread over is the inverse of the sum of their shares' squares. Bragg strength is the mean of the three largest |⟨exp(ik·r)⟩|², and crystal-like atoms are counted by Steinhardt's q₆, each for the more ordered of the cations and the anions. A cell that passed 0.35 or 25% was dropped.", "known_errors": "In one cell of InGaZnO₄, Γ alone gave gaps within 0.05 eV (1.1%) of this mesh's in r²SCAN, TASK, HSE06, PBE0, DD-RSH-CAM and G₀W₀, and finer meshes raised r²SCAN's ε∞ by 0.4%. G₀W₀'s gap there, at Γ, was 21% wider from HSE06 than from r²SCAN. Before any ageing, eight cells of InGaZnO₄ that were three times as large had mean gaps at Γ 11 ± 4% narrower in r²SCAN and 7 ± 2% in HSE06 than eight of this size (with standard errors). So the gap isn't converged in size, probably since a larger cell holds a deeper tail state. In r²SCAN those cells were 1.3 ± 0.8% denser, and their mean bonds 0.1 to 0.2% longer. For ten cells drawn at random across the films, r²SCAN in VASP (at 600 eV, with its own PAW datasets) gave gaps at Γ 1.2 to 2.7% narrower than our DFT code's, and pressures of 0.8 to 1.1 GPa, which our DFT code's stiffnesses turn into 0.8 to 1.2% more volume. With harder datasets, at 750 eV and Γ alone, one of them had −0.6 GPa.", "lab_check": "Against measured films, r²SCAN's densities of InGaZnO₄, In₂O₃ and Ga₂O₃ were 2.3% off and the peaks of six bond lengths 0.9% (root mean squares), within our bars of 5 and 2%. Ten measured gaps, of eight compositions from In:Ga:Zn 1:0:1 to Ga₂O₃, were compared with the nearest of ours. On average HSE06's were 21% too narrow, which misses our bar of 15%, r²SCAN's 56%, TASK's 25% and those of G₀W₀ on r²SCAN 6%, while HISS's were 8% too wide, DD-PBE0's 9% and DD-RSH-CAM's 34%. A measured gap is an extrapolated onset, which leaves out the tail states that set these. HSE06's changes with composition were off by 18% of the measured changes (0.14 eV), within our bar of 50%. With no bar set, for InGaZnO₄ and Ga₂O₃ the root of DD-PBE0's ε∞ was 3 to 5% under the refractive index at 620 to 980 nm, and that ε∞ with the ions' part was 1 and 10% over the static permittivity. The masses and edges weren't checked.", "cell": 2, "structure_in_r²SCAN": {"cube's_side_Å": 13.3577, "positions_Å": ["In 2.116 0.093 11.212", "In 6.516 11.919 1.571", "In 12.305 6.336 5.295", "In 8.349 6.751 0.037", "In 3.041 3.639 12.575", "In 12.372 2.104 11.967", "In 11.413 7.194 2.251", "In 3.905 11.374 6.165", "In 8.775 6.862 4.154", "In 12.303 7.476 9.132", "In 6.349 5.656 6.160", "In 3.784 0.792 7.465", "In 0.315 4.502 10.079", "In 6.300 10.145 4.122", "In 11.697 0.778 5.951", "In 3.464 4.832 4.773", "In 5.249 6.403 12.358", "In 11.445 2.291 2.894", "In 1.389 11.842 1.407", "In 1.001 8.693 0.122", "In 1.331 1.628 1.373", "In 1.277 1.011 4.618", "In 13.266 4.655 0.252", "In 7.061 9.560 12.233", "In 10.311 4.789 10.782", "In 10.090 4.436 1.081", "In 9.781 0.341 8.609", "In 7.070 3.623 12.977", "In 2.699 6.104 1.876", "In 1.373 3.295 6.809", "In 5.444 2.234 10.781", "In 11.682 3.853 7.462", "In 9.025 3.466 5.021", "In 5.871 6.393 2.797", "In 3.894 8.130 5.830", "In 13.032 1.085 8.763", "In 8.887 7.813 10.270", "In 4.762 11.773 9.632", "In 0.574 4.332 3.677", "In 4.185 0.199 3.636", "In 0.921 9.306 6.961", "In 4.548 7.975 8.955", "In 6.997 12.873 11.518", "In 9.677 12.080 2.950", "In 8.210 1.903 2.060", "In 3.455 10.090 11.863", "In 4.190 4.345 8.111", "In 9.498 6.361 7.441", "In 10.930 9.263 5.006", "In 4.214 0.577 13.312", "In 11.593 11.068 7.821", "In 2.180 6.648 11.346", "In 7.699 3.467 8.765", "In 1.093 8.684 3.523", "Ga 4.835 3.064 2.277", "Ga 9.097 1.829 11.691", "Ga 11.489 13.219 0.883", "Ga 6.063 2.608 5.540", "Ga 11.892 7.243 12.453", "Ga 8.873 11.480 6.375", "Ga 6.729 0.239 7.993", "Ga 7.299 0.086 4.384", "Ga 4.358 9.186 1.255", "Ga 1.550 6.556 7.734", "Ga 10.758 12.501 11.089", "Ga 7.185 8.859 7.050", "Ga 8.383 9.049 2.248", "Ga 13.131 10.118 10.668", "Ga 12.894 11.392 4.325", "Ga 1.493 11.810 8.723", "Ga 8.366 10.679 9.523", "Ga 11.671 10.362 0.063", "O 11.686 8.550 0.478", "O 0.146 10.564 0.260", "O 3.107 13.309 5.562", "O 5.799 12.384 4.429", "O 11.251 0.421 12.534", "O 11.729 5.277 9.105", "O 4.856 6.573 4.884", "O 10.061 11.510 9.418", "O 1.904 8.739 11.634", "O 10.052 10.081 6.715", "O 1.961 8.637 5.299", "O 10.286 6.766 11.566", "O 6.519 3.046 1.571", "O 4.899 3.994 6.013", "O 5.348 8.861 7.218", "O 0.879 10.769 3.217", "O 1.190 11.320 10.513", "O 9.869 8.520 3.233", "O 2.274 10.835 7.380", "O 5.231 4.100 12.090", "O 8.850 4.827 12.763", "O 7.546 10.140 5.784", "O 7.218 7.355 11.602", "O 7.831 9.051 8.731", "O 10.403 0.600 2.221", "O 1.921 5.976 3.996", "O 4.192 7.600 2.149", "O 7.068 11.493 13.056", "O 2.795 10.087 0.701", "O 11.724 3.116 0.914", "O 5.009 12.304 7.628", "O 1.172 7.623 1.822", "O 6.451 6.031 0.728", "O 13.252 12.443 8.096", "O 11.413 0.328 9.872", "O 2.724 7.961 7.728", "O 0.120 3.202 8.530", "O 7.810 7.177 6.427", "O 3.949 12.156 11.621", "O 4.358 9.937 4.836", "O 5.475 10.242 2.195", "O 8.835 9.703 11.118", "O 2.457 5.148 7.058", "O 13.096 4.513 5.968", "O 11.587 5.928 0.543", "O 13.290 7.298 7.060", "O 0.497 1.274 10.679", "O 5.655 3.301 9.048", "O 7.638 2.795 10.934", "O 10.551 12.684 6.894", "O 2.219 0.267 2.869", "O 9.482 3.373 2.840", "O 5.059 8.927 12.855", "O 2.777 13.108 9.115", "O 7.547 1.926 4.523", "O 11.720 10.999 11.638", "O 12.482 8.081 3.965", "O 0.385 6.619 12.617", "O 12.072 5.391 3.402", "O 5.888 0.353 9.702", "O 3.018 2.598 7.931", "O 9.366 6.271 2.005", "O 0.923 2.772 13.033", "O 12.890 13.174 4.538", "O 0.897 6.502 9.479", "O 12.389 4.278 11.671", "O 10.305 7.745 8.715", "O 7.392 5.324 4.216", "O 3.260 5.835 13.164", "O 2.214 4.558 10.873", "O 1.355 4.505 1.707", "O 5.235 6.136 7.933", "O 7.138 8.107 3.356", "O 7.751 13.342 2.530", "O 4.365 4.798 2.772", "O 8.027 10.761 2.762", "O 8.755 2.264 0.095", "O 8.820 5.195 9.187", "O 3.548 2.451 1.048", "O 10.406 7.224 5.581", "O 10.657 11.549 0.995", "O 11.174 10.984 3.830", "O 4.876 13.143 1.718", "O 8.805 12.578 4.897", "O 12.954 9.652 8.760", "O 5.755 1.204 6.692", "O 6.729 11.149 10.360", "O 12.757 10.326 5.903", "O 8.277 8.756 0.495", "O 8.142 1.491 8.250", "O 2.102 3.137 4.809", "O 8.980 0.051 11.111", "O 4.164 9.816 9.907", "O 4.920 2.143 3.906", "O 6.097 1.086 12.522", "O 12.461 8.419 11.043", "O 10.790 2.264 4.874", "O 7.450 3.775 6.541", "O 3.520 1.755 11.576", "O 10.482 2.725 10.933", "O 11.198 1.865 7.732", "O 4.162 6.869 10.646", "O 2.169 13.320 0.035", "O 7.954 12.153 7.891", "O 10.135 4.698 6.359", "O 13.211 0.015 1.404", "O 0.159 2.305 3.149", "O 0.393 1.436 6.510"], "greatest_shear_stress_from_being_held_cubic_GPa": 1.0}, "network_in_r²SCAN": {"percent_of_atoms_by_their_number_of_bonds": {"In": {"4": 4, "5": 37, "6": 57, "7": 2}, "Ga": {"4": 67, "5": 33}, "O": {"3": 49, "4": 51}}, "bonds'_quartiles_Å": {"In–O": [2.1, 2.168, 2.243], "Ga–O": [1.837, 1.874, 1.91]}, "percent_of_linked_polyhedra_that_share": {"a corner": 72, "an edge": 27, "a face": 1}, "radius_of_a_cell's_widest_void_to_the_nuclei_Å": 2.5, "Bragg_strength": 0.17, "percent_of_crystal-like_atoms": 21, "mean_Bader_charges_e": {"In": 1.94, "Ga": 1.94, "O": -1.29}}, "edge_states_in_HSE06": {"highest_filled": {"atoms_that_it_is_spread_over": 11, "percent_on": {"In": 5, "Ga": 1, "O": 94}}, "lowest_empty": {"atoms_that_it_is_spread_over": 161, "percent_on": {"In": 39, "Ga": 8, "O": 53}}}, "warnings_on_these_values": ["permittivities: soft_polar_mode"], "values": {"gap, in eV": {"r²SCAN": 1.31, "TASK": 2.25, "HSE06": 2.28, "HISS": 3.21, "DD-PBE0": 3.02, "DD-RSH-CAM": 3.71, "G₀W₀ on r²SCAN": 2.54}, "valence edge against a reference at the O atoms, in eV": {"r²SCAN": -10.43, "TASK": -10.96, "HSE06": -11.14, "HISS": -12.18, "DD-PBE0": -11.59, "DD-RSH-CAM": -12.31}, "conduction edge against a reference at the O atoms, in eV": {"r²SCAN": -9.12, "TASK": -8.71, "HSE06": -8.86, "HISS": -8.97, "DD-PBE0": -8.57, "DD-RSH-CAM": -8.59}, "electron's effective mass, in m₀": {"r²SCAN": 0.216, "TASK": 0.267, "HSE06": 0.237}, "optical permittivity ε∞": {"r²SCAN": 4.23, "DD-PBE0": 3.86}, "ions' part of the static permittivity": {"r²SCAN": 11.1}, "density, in g/cm³": {"r²SCAN": 6.4}, "mean In–O bond, in Å": {"r²SCAN": 2.186}, "mean Ga–O bond, in Å": {"r²SCAN": 1.893}, "mean number of bonds of In": {"r²SCAN": 5.57}, "mean number of bonds of Ga": {"r²SCAN": 4.33}, "mean number of bonds of O": {"r²SCAN": 3.51}}, "ageing_in_r²SCAN": {"trials": 396, "of_which_lowered_the_cell": 0, "lower_forms_taken": 0, "each_cell's_fall_in_energy_eV": [0.0], "like_trials_afterwards_at_random_sites": 24, "falls_of_over_0.04_eV_in_those": []}, "note_on_the_runs": "A run of the ageing, or of its test, holds dozens to hundreds of relaxations, of which only the longest gives the steps and atoms below. A figure in a warning there is one run's.", "run_times": ["anneals by molecular dynamics, and relaxations with a learned potential, and not DFT, 7 runs (180 atoms): 164 to 1,114 s each on one shared H100.", "r²SCAN relaxation of the atoms and the volume, in our DFT code (180 atoms): 57 s on 16 vCPUs (AMD EPYC).", "r²SCAN relaxations that age the cell, in our DFT code, 2 runs (179 to 181 atoms): 243 to 1,215 s each on one H200.", "permittivities by perturbation theory, in r²SCAN and then DD-PBE0, in our DFT code (180 atoms): 206 s on one H200.", "single points in r²SCAN, TASK, HSE06, HISS, DD-PBE0, DD-RSH-CAM, with the search for lower states, in our DFT code (180 atoms): 232 s on one H200.", "G₀W₀ on r²SCAN, in our DFT code (180 atoms): 43 s on one H200.", "effective masses by perturbation theory, in r²SCAN, TASK and HSE06, in our DFT code (180 atoms): 28 s on one H200.", "r²SCAN relaxations that test the cell's ageing, in our DFT code (179 atoms): 95 s on one H200."]}